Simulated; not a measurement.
{"material": "amorphous SiO₂/largely crystalline HfO₂ with an oxide layer of 50% P and 50% V, at 10.9×10¹⁴ cations/cm²", "family": "thinner and thicker dipole layers between amorphous silica and largely crystalline hafnia", "design": {"dopant": "P", "codopant": "V", "share": 50, "cations": 12}, "added_cations_1e14_per_cm2": {"P": 5.44, "V": 5.44}, "method": "Learned potentials made this structure. NEP89 quenched the two films, and PET-MAD relaxed them, and then, with every mass set to 25 u, melted the middle of the stack at 5000 K, held it at 3200 K for 4.5 ps, cooled it to 1400 K in 9 ps and then to 100 K, and relaxed it. r²SCAN at 500 eV (PAW, Γ point, dipole correction) then relaxed it for up to 12 steps, towards 0.12 eV/Å. Atoms tagged 0 stayed where the potentials put them, and those tagged 2 moved as one body. The undoped stacks' and crystalline oxides' values were calculated beforehand in the DFT code, with the same PAW files. A threshold shift is the vacuum step of a blank, which is the same stack with a layer of HfO₂, less this stack's. In trials with P alone, at eight cations a cell, no chain of bonds joined the silica to the hafnia in 3 of 16 cells. The shift of such a cell is that of two separate faces with the oxide between them, and not of a bonded gate stack. The blank's layer has as many cations as this one. What HSE06 adds to the blank is taken from a blank with eight. No cell was tested for whether bonds still join the silica to the hafnia.", "check_against_measurements": "At this dose the method failed its check. With La, Al and Y, mean shifts from the blank were 0.37 V off, where predicting no shift gives 0.29, though the three came out in the measured order. From the stack with no layer, which wasn't the check's zero, they were 0.20 V off. The measured values were interpolated or scaled from other doses, and the other elements and quantities are unchecked at this one. No measured shift was compared for P. No measured shift was compared for V.", "limits": "There is no silicon channel, gate metal or fixed charge, and the layer was put at the interface by hand. The potentials have no explicit long-range electrostatics. PET-MAD's energies favour large dipoles more than r²SCAN's do, so it probably exaggerates differences between layers. The slab's free faces can set its gap. The melt's height is fixed by an assumed volume for each oxide, which the added thickness mostly repeats.", "note": "This is one small glass. Its step scatters from glass to glass by 0.6 to 1.2 V, depending on the layer, so only the mean of many is a prediction. A state's shares are as the DFT code divides it among the atoms, and another division would give other shares.", "zero_of_the_shifts": "The blank only adds HfO₂ to HfO₂, which should shift nothing, yet its vacuum step lies 0.41 ± 0.05 V from that of the stack with no layer, for an unknown cause. So the zero of these shifts is unsure by about that much, and those from the blank were mostly more negative than the measured ones.", "r2SCAN": {"vacuum_step_hafnia_less_silica_eV": -2.814, "slab_gap_eV": 0.935, "highest_filled_state_shares": {"O": 0.93, "Si": 0.0, "Hf": 0.01, "P": 0.04, "V": 0.02}, "lowest_empty_state_shares": {"O": 0.27, "Si": 0.0, "Hf": 0.02, "P": 0.01, "V": 0.71}, "threshold_shift_V": 0.491, "largest_force_left_eV_per_angstrom": 0.079, "dopants": {"P": {"effective_coordination_number": 3.85, "oxygen_bond_angstrom": 1.535, "share_of_its_oxygens_on_Si": 0.08, "share_of_its_oxygens_on_Hf": 0.46}, "V": {"effective_coordination_number": 4.18, "oxygen_bond_angstrom": 1.765, "share_of_its_oxygens_on_Si": 0.0, "share_of_its_oxygens_on_Hf": 0.44}}, "Si_O_Si_bridges": 47, "oxygens_on_one_Si": 2, "O_O_bonds": 0}, "structure_from_the_learned_potentials": {"cell_angstrom": [10.5, 10.5, 32.0], "elements": "O O O O O Si Si O Si Si Si Si O O O O O O Si O O O Si O Si Si O Si Si O O O O O O Si O O O O Si O O O O Si Si Si O O O Si Si Si O O O O O O O Si O O O Si O O Si Si O O Hf Hf O Hf Hf O Hf O O O O O Hf O O O O Hf O O Hf Hf Hf Hf Hf O Hf O O Hf Hf O O O O O O O O Hf O O Hf O Hf O O O O O Hf O O Hf O O O O O Hf O O O O Hf O Hf O O O Hf O O O O O O P V O V V O V O O P O P O V O O O O P O O V O O O O O O P P O O O O O O O", "tags": "111000101010110100111100010011000101110011101011010100111101110001110000212121122211121111122121111122212111222222222221211111122122211121121222111111111111111111111111111111111111111111", "positions_angstrom": [[7.436, 0.709, 9.842], [1.203, 7.877, 9.679], [9.704, 8.672, 12.632], [3.056, 2.138, 5.319], [9.836, 2.84, 7.612], [6.588, 8.017, 8.568], [9.261, 7.188, 12.16], [6.633, 6.939, 7.364], [2.735, 8.224, 9.333], [5.746, 5.693, 6.876], [5.734, 3.532, 11.344], [9.728, 3.36, 6.057], [9.498, 9.688, 10.342], [3.911, 1.264, 13.178], [7.892, 8.933, 8.414], [1.975, 2.616, 11.997], [4.562, 0.267, 6.486], [6.863, 2.815, 7.552], [6.399, 6.558, 11.454], [2.763, 0.34, 11.055], [6.768, 2.42, 11.889], [6.449, 7.352, 10.032], [1.737, 2.535, 6.153], [1.404, 1.349, 7.229], [3.181, 6.99, 6.732], [0.533, 6.417, 9.975], [0.522, 5.616, 8.561], [4.098, 9.515, 7.353], [9.546, 10.092, 11.909], [3.89, 9.219, 12.926], [2.936, 9.624, 8.504], [5.341, 8.984, 8.242], [10.031, 4.957, 6.182], [0.556, 7.516, 16.226], [1.696, 6.51, 6.331], [1.43, 1.3, 11.168], [3.588, 8.115, 10.67], [2.434, 7.096, 12.91], [3.284, 7.019, 8.366], [5.412, 4.876, 8.238], [4.03, 0.09, 12.096], [0.715, 1.642, 9.719], [6.435, 4.965, 11.183], [1.871, 3.975, 6.921], [4.39, 3.691, 12.236], [6.883, 3.196, 5.957], [1.282, 5.969, 12.783], [3.303, 2.728, 12.961], [3.531, 8.483, 6.23], [3.088, 5.144, 16.063], [0.426, 2.668, 5.197], [3.732, 7.774, 12.244], [5.512, 3.273, 8.352], [0.095, 1.511, 8.184], [9.573, 6.764, 10.594], [7.681, 6.966, 12.35], [1.33, 5.596, 11.164], [10.228, 6.281, 13.078], [6.562, 4.777, 5.828], [5.484, 0.136, 11.384], [8.132, 0.263, 12.296], [8.516, 10.189, 9.185], [9.449, 0.382, 8.086], [4.343, 6.039, 6.152], [8.344, 2.953, 5.349], [6.93, 0.879, 11.41], [5.337, 2.913, 9.888], [5.075, 6.883, 12.328], [0.892, 5.282, 7.022], [4.426, 1.811, 6.11], [4.299, 2.592, 7.533], [5.72, 2.302, 5.262], [7.331, 1.726, 26.373], [0.065, 3.09, 22.679], [2.078, 0.582, 26.792], [9.332, 0.6, 21.361], [3.83, 1.733, 26.373], [5.554, 9.301, 23.132], [8.936, 10.417, 17.451], [2.075, 5.836, 26.8], [0.328, 2.986, 24.794], [9.078, 8.276, 26.742], [1.342, 7.182, 21.239], [8.962, 1.685, 23.023], [4.075, 2.979, 22.725], [5.583, 0.582, 26.796], [5.744, 8.496, 18.95], [2.019, 7.905, 18.996], [0.726, 1.386, 21.792], [7.377, 3.019, 22.635], [5.701, 1.665, 23.05], [0.326, 5.511, 24.986], [3.826, 6.986, 26.37], [5.344, 0.24, 21.686], [9.079, 9.644, 25.264], [5.534, 5.337, 20.782], [7.386, 7.891, 22.665], [5.681, 6.841, 22.435], [0.165, 8.255, 22.63], [0.206, 9.544, 21.082], [9.076, 5.834, 26.803], [0.328, 1.729, 26.373], [5.58, 9.647, 25.268], [5.623, 4.211, 23.174], [5.578, 5.838, 26.8], [2.688, 6.364, 22.954], [8.984, 4.242, 23.26], [2.339, 1.095, 19.43], [7.331, 0.261, 24.975], [5.578, 3.024, 26.748], [9.079, 3.021, 26.756], [2.077, 9.65, 25.264], [2.075, 8.277, 26.736], [0.327, 8.237, 24.783], [7.329, 6.983, 26.372], [0.327, 0.264, 24.978], [9.078, 4.393, 25.281], [7.338, 2.984, 24.794], [5.574, 8.278, 26.742], [1.995, 5.494, 19.745], [3.829, 8.238, 24.784], [2.092, 3.823, 23.072], [9.121, 5.185, 20.565], [9.104, 6.951, 22.218], [4.103, 6.81, 17.718], [2.076, 0.028, 21.08], [9.296, 3.064, 20.913], [7.333, 8.233, 24.786], [3.827, 5.51, 24.987], [0.564, 2.863, 18.698], [3.832, 0.264, 24.98], [5.578, 4.398, 25.278], [2.08, 3.023, 26.748], [3.495, 1.214, 21.96], [8.989, 9.43, 23.034], [5.384, 0.84, 19.67], [0.326, 6.985, 26.37], [5.457, 4.08, 16.478], [3.934, 7.981, 22.564], [9.077, 0.577, 26.794], [7.298, 6.889, 20.131], [7.33, 5.51, 24.986], [2.075, 4.396, 25.277], [3.83, 2.986, 24.791], [7.016, 10.346, 16.728], [3.412, 3.348, 18.158], [1.604, 4.913, 13.966], [3.664, 4.477, 21.306], [1.177, 3.538, 16.118], [0.526, 8.977, 16.375], [9.314, 2.689, 18.639], [3.573, 9.534, 18.057], [2.112, 2.216, 18.127], [2.157, 5.337, 21.699], [4.775, 1.033, 16.39], [3.965, 7.887, 18.891], [8.921, 4.38, 18.743], [4.141, 7.001, 20.444], [5.885, 0.12, 15.711], [9.137, 1.982, 17.133], [1.208, 6.825, 19.689], [2.326, 1.202, 16.84], [3.462, 10.164, 16.51], [7.171, 2.502, 18.771], [4.846, 9.343, 15.718], [0.327, 9.603, 17.804], [7.357, 4.732, 21.356], [2.172, 4.204, 15.251], [0.312, 0.579, 12.109], [10.243, 6.657, 19.407], [4.382, 4.698, 17.417], [3.101, 3.17, 14.509], [7.24, 1.364, 21.094], [5.579, 3.07, 20.738], [6.327, 0.475, 14.365], [1.964, 9.495, 15.813], [9.826, 9.745, 15.707], [7.107, 8.334, 19.612], [6.342, 2.006, 19.878], [9.271, 0.893, 19.36], [7.062, 9.166, 20.999], [5.365, 5.052, 18.868], [0.429, 4.86, 21.632], [3.835, 9.386, 21.084], [2.066, 9.231, 23.024], [8.215, 8.877, 18.765]]}, "structure_after_r2SCAN": {"cell_angstrom": [10.5, 10.5, 32.0], "elements": "O O O O O Si Si O Si Si Si Si O O O O O O Si O O O Si O Si Si O Si Si O O O O O O Si O O O O Si O O O O Si Si Si O O O Si Si Si O O O O O O O Si O O O Si O O Si Si O O Hf Hf O Hf Hf O Hf O O O O O Hf O O O O Hf O O Hf Hf Hf Hf Hf O Hf O O Hf Hf O O O O O O O O Hf O O Hf O Hf O O O O O Hf O O Hf O O O O O Hf O O O O Hf O Hf O O O Hf O O O O O O P V O V V O V O O P O P O V O O O O P O O V O O O O O O P P O O O O O O O", "tags": "111000101010110100111100010011000101110011101011010100111101110001110000212121122211121111122121111122212111222222222221211111122122211121121222111111111111111111111111111111111111111111", "positions_angstrom": [[7.432, 0.707, 9.838], [1.182, 7.893, 9.66], [9.719, 8.692, 12.61], [3.056, 2.138, 5.319], [9.836, 2.84, 7.612], [6.588, 8.017, 8.568], [9.242, 7.224, 12.132], [6.633, 6.939, 7.364], [2.722, 8.221, 9.318], [5.746, 5.693, 6.876], [5.764, 3.536, 11.327], [9.728, 3.36, 6.057], [9.511, 9.699, 10.326], [3.907, 1.263, 13.131], [7.892, 8.933, 8.414], [1.987, 2.624, 11.944], [4.562, 0.267, 6.486], [6.863, 2.815, 7.552], [6.397, 6.564, 11.45], [2.77, 0.337, 11.02], [6.754, 2.401, 11.899], [6.438, 7.355, 10.036], [1.737, 2.535, 6.153], [1.404, 1.349, 7.229], [3.181, 6.99, 6.732], [0.505, 6.441, 9.945], [0.522, 5.616, 8.561], [4.098, 9.515, 7.353], [9.567, 10.111, 11.883], [3.83, 9.209, 12.908], [2.936, 9.624, 8.504], [5.341, 8.984, 8.242], [10.031, 4.957, 6.182], [0.555, 7.508, 16.205], [1.696, 6.51, 6.331], [1.438, 1.295, 11.135], [3.545, 8.086, 10.675], [2.453, 7.016, 12.941], [3.284, 7.019, 8.366], [5.412, 4.876, 8.238], [4.029, 0.068, 12.059], [0.706, 1.646, 9.717], [6.474, 4.967, 11.197], [1.871, 3.975, 6.921], [4.408, 3.707, 12.199], [6.883, 3.196, 5.957], [1.236, 5.973, 12.734], [3.323, 2.725, 12.873], [3.531, 8.483, 6.23], [3.082, 5.321, 15.798], [0.426, 2.668, 5.197], [3.714, 7.75, 12.238], [5.512, 3.273, 8.352], [0.095, 1.511, 8.184], [9.548, 6.788, 10.575], [7.667, 7.009, 12.348], [1.297, 5.611, 11.134], [10.202, 6.315, 13.059], [6.562, 4.777, 5.828], [5.481, 0.104, 11.352], [8.161, 0.287, 12.27], [8.514, 10.193, 9.175], [9.449, 0.382, 8.086], [4.343, 6.039, 6.152], [8.344, 2.953, 5.349], [6.925, 0.862, 11.4], [5.356, 2.91, 9.889], [5.069, 6.881, 12.325], [0.892, 5.282, 7.022], [4.426, 1.811, 6.11], [4.299, 2.592, 7.533], [5.72, 2.302, 5.262], [7.19, 1.673, 25.958], [-0.072, 3.039, 22.24], [1.937, 0.529, 26.378], [9.154, 0.49, 20.967], [3.689, 1.68, 25.958], [5.381, 9.302, 22.695], [8.896, 10.491, 17.123], [1.934, 5.783, 26.386], [0.186, 2.933, 24.379], [8.937, 8.222, 26.327], [1.231, 7.135, 20.881], [8.822, 1.65, 22.573], [3.894, 2.924, 22.306], [5.441, 0.529, 26.381], [5.672, 8.556, 18.713], [1.922, 7.967, 18.717], [0.555, 1.35, 21.322], [7.236, 3.002, 22.205], [5.541, 1.642, 22.64], [0.184, 5.458, 24.571], [3.684, 6.933, 25.956], [5.188, 0.245, 21.261], [8.937, 9.59, 24.849], [5.368, 5.336, 20.575], [7.29, 7.856, 22.24], [5.554, 6.85, 22.109], [0.076, 8.255, 22.227], [0.1, 9.506, 20.661], [8.934, 5.781, 26.388], [0.186, 1.676, 25.959], [5.438, 9.594, 24.853], [5.443, 4.195, 22.733], [5.436, 5.785, 26.385], [2.58, 6.298, 22.562], [8.857, 4.192, 22.85], [2.216, 1.384, 19.009], [7.189, 0.208, 24.56], [5.436, 2.971, 26.333], [8.938, 2.968, 26.341], [1.936, 9.596, 24.849], [1.933, 8.224, 26.322], [0.186, 8.184, 24.369], [7.187, 6.93, 25.958], [0.186, 0.211, 24.563], [8.936, 4.34, 24.866], [7.196, 2.93, 24.38], [5.433, 8.225, 26.328], [1.882, 5.518, 19.334], [3.687, 8.185, 24.369], [1.94, 3.782, 22.669], [8.972, 5.236, 20.188], [9.024, 6.923, 21.87], [4.048, 6.952, 17.474], [1.921, 0.113, 20.434], [9.129, 3.136, 20.491], [7.191, 8.18, 24.371], [3.686, 5.457, 24.572], [0.44, 2.976, 18.371], [3.69, 0.211, 24.565], [5.437, 4.345, 24.863], [1.938, 2.97, 26.333], [3.325, 1.182, 21.509], [8.876, 9.393, 22.653], [5.252, 0.873, 19.252], [0.185, 6.932, 25.955], [5.558, 4.422, 16.151], [3.743, 8.008, 22.158], [8.935, 0.524, 26.379], [7.252, 6.985, 19.88], [7.189, 5.457, 24.572], [1.934, 4.343, 24.862], [3.688, 2.933, 24.376], [6.977, 10.39, 16.466], [3.463, 3.449, 17.685], [1.441, 4.836, 13.893], [3.495, 4.411, 20.888], [1.314, 3.607, 16.113], [0.513, 8.975, 16.215], [9.243, 2.779, 18.312], [3.451, 9.671, 17.89], [2.059, 2.457, 17.602], [2.015, 5.319, 21.285], [4.741, 1.006, 16.0], [3.865, 8.01, 18.666], [8.78, 4.456, 18.364], [3.996, 7.005, 20.172], [5.838, 0.01, 15.44], [9.092, 2.014, 16.798], [1.092, 6.848, 19.313], [2.346, 1.253, 16.493], [3.411, 10.179, 16.27], [7.047, 2.533, 18.372], [4.815, 9.253, 15.634], [0.33, 9.733, 17.579], [7.225, 4.778, 21.02], [2.216, 4.28, 15.104], [0.342, 0.58, 12.105], [10.128, 6.707, 19.048], [4.442, 4.904, 17.124], [3.112, 3.218, 14.415], [7.106, 1.378, 20.682], [5.47, 3.08, 20.364], [6.261, 0.174, 14.056], [1.943, 9.465, 15.597], [9.821, 9.671, 15.47], [7.069, 8.402, 19.283], [6.218, 2.03, 19.471], [9.171, 0.924, 19.014], [7.088, 9.273, 20.648], [5.322, 5.164, 18.617], [0.31, 4.826, 21.214], [3.657, 9.394, 20.616], [1.955, 9.159, 22.66], [8.162, 8.891, 18.397]]}, "run_times": ["melt and quench of 2 cells with the learned potential PET-MAD, 64 runs (186 atoms): 2,482 to 6,458 s each on 4 vCPUs (AMD EPYC, Intel Xeon).", "r²SCAN relaxation, 127 runs (186 atoms): 178 to 1,046 s each on 16 vCPUs (AMD EPYC, Intel Xeon).", "HSE06 single point, 4 runs (186 atoms): 775 to 1,343 s each on 16 vCPUs (AMD EPYC, Intel Xeon)."]}